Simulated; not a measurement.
{"formula": "CaSiN2", "space_group": "P2_1/c", "property": "electric field gradients and quadrupole couplings", "method": {"name": "r²SCAN", "program": "dft", "known_error": "In our tests on 74 crystals, 83 quadrupole couplings of various elements lay typically 10% from the measured ones, and within 25% four times in five, though small ones can be far off."}, "notes": ["The gradients are for atoms at rest. Vzz is the tensor's principal value of largest size. A coupling is the size of eQVzz/h, for the isotope's tabulated quadrupole moment Q (Stone, IAEA, INDC(NDS)-0833, 2021). A site's number counts its element's sites in the structure's order.", "The remaining notes are on the crystal's structure and ground state.", "The gap in r²SCAN is typically 20 to 30% too narrow, by our tests."], "caution": "Some of these results are doubtful; see the notes after them.", "structure": {"cell": {"a": 5.621, "b": 7.232, "c": 5.327, "beta": 111.81}, "sites": [["Ca", "4e", 0.1575, 0.092, 0.3224], ["Si", "4e", 0.3984, 0.6414, 0.4043], ["N", "4e", 0.2745, 0.0804, 0.9309], ["N", "4e", 0.3044, 0.6856, 0.0649]], "relaxed_in": "r²SCAN", "starting_structure": "a calculated one from the Alexandria database"}, "values": {"sites": {"Ca": {"Vzz_1e21_V_per_m2": -3.63, "asymmetry": 0.63, "isotope": "43Ca", "quadrupole_coupling_size_MHz": 3.58, "highest_NQR_line_MHz": 0.734}, "Si": {"Vzz_1e21_V_per_m2": 2.27, "asymmetry": 0.55}, "N1": {"Vzz_1e21_V_per_m2": 2.06, "asymmetry": 0.84, "Vzz_axis": "at 40° to its shortest bond (to Si)", "isotope": "14N", "quadrupole_coupling_size_MHz": 1.02, "highest_NQR_line_MHz": 0.976}, "N2": {"Vzz_1e21_V_per_m2": -2.4, "asymmetry": 0.48, "Vzz_axis": "at 66° to its shortest bond (to Si)", "isotope": "14N", "quadrupole_coupling_size_MHz": 1.19, "highest_NQR_line_MHz": 1.03}}}, "ground_state": {"method": "r²SCAN", "program": "dft", "energy_above_hull_meV_per_atom": 25, "magnetic_order": "none"}, "notes_on_the_results": {"notes": ["By Löwdin's projections, N1's p orbital along the axis of Vzz holds 1.43 electrons, and the two across it 1.55 each on average; N2's p orbital along the axis of Vzz holds 1.59 electrons, and the two across it 1.49 each on average. These counts move charge from anions to cations, so they compare only between sites with like neighbours, and to about 0.03 electron. In our tests an imbalance of under 0.2 electron followed the gradient poorly.", "Where the asymmetry is near 1, Vzz's sign and axis say little.", "The remaining notes are on the crystal's structure and ground state.", "The crystal lies 25 meV per atom above another structure of this formula, one from our own calculations in space group P2_12_12_1.", "Another structure of this formula, a measured one (COD 4311197) in space group Pbca, lies 10 meV per atom below the crystal."]}, "run_times": {"this_property": ["r²SCAN single point with electric field gradients (16 atoms, 210 k-points): 4 s on 16 vCPUs (AMD EPYC).", "r²SCAN single point (16 atoms, 210 k-points): 8 s on 16 vCPUs (AMD EPYC).", "Together these used 3.2 vCPU-minutes."]}}